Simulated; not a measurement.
{"formula": "BaCeAg2Br8", "space_group": "P-1", "property": "electric field gradients and quadrupole couplings", "method": {"name": "r²SCAN+rVV10", "program": "dft", "known_error": "In our tests on 74 crystals, 83 quadrupole couplings of various elements lay typically 10% from the measured ones, and within 25% four times in five, though small ones can be far off."}, "notes": ["The gradients are for atoms at rest. Vzz is the tensor's principal value of largest size. A coupling is the size of eQVzz/h, for the isotope's tabulated quadrupole moment Q (Stone, IAEA, INDC(NDS)-0833, 2021). A site's number counts its element's sites in the structure's order.", "Spin–orbit coupling is left out, which can move the gradients at and beside Ce. In our tests it moved some heavy elements' by next to nothing, and Bi's in Bi₂Se₃ by over half.", "The remaining notes are on the crystal's structure and ground state.", "r²SCAN leaves the 4f electron of trivalent Ce at the Fermi level, which can make an insulator a metal. A partly filled 4f shell has several states in r²SCAN, and a calculation can end in one that is up to 0.1 eV per atom above the lowest.", "r²SCAN+rVV10 puts Cu's and Ag's filled d levels too high, so such a compound's gap is typically 1 to 2 eV too narrow, and can close."], "caution": "Some of these results are doubtful; see the notes after them.", "structure": {"cell": {"a": 6.572, "b": 6.95, "c": 9.387, "alpha": 111.45, "beta": 90.89, "gamma": 100.55}, "sites": [["Ag", "2i", 0.5235, 0.7175, 0.1961], ["Ba", "1a", 0, 0, 0], ["Ce", "1b", 0, 0, 0.5], ["Br", "2i", 0.0765, 0.7142, 0.2075], ["Br", "2i", 0.1317, 0.7701, 0.6582], ["Br", "2i", 0.3891, 0.2461, 0.5233], ["Br", "2i", 0.4631, 0.2711, 0.0777]], "relaxed_in": "r²SCAN+rVV10", "starting_structure": "a calculated one from the Alexandria database"}, "values": {"sites": {"Ag": {"Vzz_1e21_V_per_m2": -9.35, "asymmetry": 0.57}, "Ba": {"Vzz_1e21_V_per_m2": 8.43, "asymmetry": 0.51, "isotope": "137Ba", "quadrupole_coupling_size_MHz": 48.1, "highest_NQR_line_MHz": 25.1}, "Ce": {"Vzz_1e21_V_per_m2": null}, "Br1": {"Vzz_1e21_V_per_m2": 6.5, "asymmetry": 0.78, "Vzz_axis": "at 30° to its shortest bond (to Ce)", "isotope": "79Br", "quadrupole_coupling_size_MHz": 48.5, "highest_NQR_line_MHz": 26.6}, "Br2": {"Vzz_1e21_V_per_m2": 6.74, "asymmetry": 0.96, "Vzz_axis": "towards a neighbouring Ce", "isotope": "79Br", "quadrupole_coupling_size_MHz": 50.3, "highest_NQR_line_MHz": 28.8}, "Br3": {"Vzz_1e21_V_per_m2": -13.5, "asymmetry": 0.96, "Vzz_axis": "at 89° to its shortest bond (to Ag)", "isotope": "79Br", "quadrupole_coupling_size_MHz": 101, "highest_NQR_line_MHz": 57.7}, "Br4": {"Vzz_1e21_V_per_m2": 12.1, "asymmetry": 0.53, "Vzz_axis": "towards a neighbouring Ag", "isotope": "79Br", "quadrupole_coupling_size_MHz": 90.5, "highest_NQR_line_MHz": 47.4}}}, "ground_state": {"method": "r²SCAN+rVV10", "program": "dft", "energy_above_hull_meV_per_atom": 67, "magnetic_order": "none"}, "notes_on_the_results": {"notes": ["In 10²¹ V/m², Vzz comes out as +8.19 (asymmetry 0.92) at Ce. That isn't given as a value, since the f shell may be partly filled, and this calculation can't be relied on for which of its orbitals are filled.", "By Löwdin's projections, Br2's p orbital along the axis of Vzz holds 1.70 electrons, and the two across it 1.81 each on average; Br3's p orbital along the axis of Vzz holds 1.85 electrons, and the two across it 1.73 each on average; Br4's p orbital along the axis of Vzz holds 1.78 electrons, and the two across it 1.86 each on average. These counts move charge from anions to cations, so they compare only between sites with like neighbours, and to about 0.03 electron. In our tests an imbalance of under 0.2 electron followed the gradient poorly.", "Where the asymmetry is near 1, Vzz's sign and axis say little.", "The remaining notes are on the crystal's structure and ground state.", "Its Ce comes out tetravalent, with no moment, which is doubtful in a compound without N, O, F or Cl: in our tests Ce was trivalent in all 30 such compounds that had a gap and a measured structure, though most of their formulas ask for that. So the real crystal, if it exists, may have moments on Ce, and then a narrower gap or none, whatever the method's usual error."]}, "run_times": {"this_property": ["r²SCAN+rVV10 single point with electric field gradients (12 atoms, 120 k-points): 45 s on 16 vCPUs (Intel Xeon).", "r²SCAN+rVV10 single point (12 atoms, 120 k-points): 16 s on 16 vCPUs (AMD EPYC).", "Together these used 16 vCPU-minutes."]}}